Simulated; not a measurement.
{"formula": "CaNi2Cu", "space_group": "R-3m", "property": "electric field gradients and quadrupole couplings", "method": {"name": "r²SCAN", "program": "our DFT code", "known_error": "In our tests on 74 crystals, 83 quadrupole couplings of various elements lay typically 10% from the measured ones, and within 25% four times in five, though small ones can be far off."}, "notes": ["The gradients are for atoms at rest. Vzz is the tensor's principal value of largest size. A coupling is the size of eQVzz/h, for the isotope's tabulated quadrupole moment Q (Stone, IAEA, INDC(NDS)-0833, 2021). A site's number counts its element's sites in the structure's order.", "The gradient at Ni is less sure than the known error says. In our repeats of gradients over 0.3 × 10²¹ V/m² that passed our other checks, our DFT code's and VASP's sizes differed by over a quarter at 17 of 48 sites of Ni and 12 of 44 of Ir, against 4% of all others."], "caution": "Some of these results are doubtful; see the notes after them.", "structure": {"cell": {"a": 4.991, "c": 24.261}, "sites": [["Ca", "3a", 0, 0, 0], ["Ca", "6c", 0, 0, 0.1391], ["Ni", "18h", 0.1667, 0.8333, 0.2518], ["Cu", "3b", 0, 0, 0.5], ["Cu", "6c", 0, 0, 0.3329]], "relaxed_in": "r²SCAN", "starting_structure": "a calculated one from the Open Quantum Materials Database"}, "values": {"sites": {"Ca1": {"Vzz_1e21_V_per_m2": 2.34, "asymmetry": 0.0, "isotope": "43Ca", "quadrupole_coupling_size_MHz": 2.31, "highest_NQR_line_MHz": 0.495}, "Ca2": {"Vzz_1e21_V_per_m2": -0.15, "asymmetry": 0.0, "isotope": "43Ca", "quadrupole_coupling_size_MHz": 0.144, "highest_NQR_line_MHz": 0.031}, "Ni": {"Vzz_1e21_V_per_m2": 2.83, "asymmetry": 0.54, "isotope": "61Ni", "quadrupole_coupling_size_MHz": 11.1, "highest_NQR_line_MHz": 5.81}, "Cu1": {"Vzz_1e21_V_per_m2": -6.09, "asymmetry": 0.0, "Vzz_axis": "along c", "isotope": "63Cu", "quadrupole_coupling_size_MHz": 32.4, "highest_NQR_line_MHz": 16.2}, "Cu2": {"Vzz_1e21_V_per_m2": -5.08, "asymmetry": 0.0, "Vzz_axis": "along c", "isotope": "63Cu", "quadrupole_coupling_size_MHz": 27.0, "highest_NQR_line_MHz": 13.5}}}, "ground_state": {"method": "r²SCAN", "program": "our DFT code", "energy_above_hull_meV_per_atom": 2, "magnetic_order": "none"}, "notes_on_the_results": {"notes": ["By Löwdin's projections, Cu1's d orbitals hold 9.73 electrons, and dxy + dx²−y² − (dxz + dyz)/2 − dz² is +0.03, with z along the axis of Vzz; Cu2's d orbitals hold 9.75 electrons, and dxy + dx²−y² − (dxz + dyz)/2 − dz² is +0.04, with z along the axis of Vzz. These counts move charge from anions to cations, so they compare only between sites with like neighbours, and to about 0.03 electron. A positive imbalance makes Vzz more positive, but uneven p orbitals, which aren't counted, often outweigh it.", "At Ca1, Ca2 and Ni, a coarser mesh of k-points may change the gradient by up to a quarter, or by 0.04 × 10²¹ V/m² where it is small."]}, "run_times": {"this_property": ["Our DFT code, r²SCAN single point with electric field gradients (12 atoms, 1,323 k-points): 19 s on 16 vCPUs (AMD EPYC).", "Our DFT code, r²SCAN single point with electric field gradients (12 atoms, 500 k-points): 30 s on 4 vCPUs (AMD EPYC).", "Our DFT code, r²SCAN single point (12 atoms, 500 k-points): 42 s on 4 vCPUs (AMD EPYC).", "Together these used 9.9 vCPU-minutes."]}}